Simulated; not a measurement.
{"property": "capture of carriers at a defect's level", "host": "wurtzite AlN", "formula": "AlN", "space_group": "P6_3mc", "defect": "C on a site of N next to a vacancy of N", "symbol": "C_N–v_N", "level": "(+3/+2)", "series": ["Capture at the levels of C_N–v_N in wurtzite AlN", "Capture at the (+3/+2) level of C_N in wurtzite AlN, alone and with a neighbouring defect", "Capture at the (+3/+2) level of v_N in wurtzite AlN, alone and with a neighbouring defect"], "method": "Every value is calculated by DFT, and not measured, in our plane-wave PAW DFT code. Each is under its method's name: the screened hybrid HSE06; DD-r²SCAN, which is r²SCAN with a share of 1/ε∞ = 0.236 of unscreened exact exchange; the middle-range hybrid HISS; or plain r²SCAN, whose gap is too narrow. The cell has 160 sites, on r²SCAN's lattice, with one mean-value k-point and smooth cutoffs centred on 480 eV (HSE06 and HISS) and 510 eV (DD-r²SCAN and r²SCAN). Each charge's start came from a search of many sites, shapes and spins in r²SCAN and HSE06, on an earlier build. HSE06 relaxed those starts. To find two states that a downhill path joins, one charge's structure is then given the other charge and relaxed. Each method relaxed both states at those spins, and followed each along the line through the minima, with closed shells kept unpolarised. Lower electronic states were searched for at both minima's structures, and not at the other points. The points take a looser SCF tolerance than the default, which moved a test's energy by under 0.2 meV. Where the carrier leaves its orbital on the defect, the difference of the two curves is extended as a straight line. Levels have Kumagai and Oba's correction (Phys. Rev. B 89, 195205), and count from that method's own band edges. The ions beyond the cell are added, as a second vibration that a point charge displaces, to the relaxation energies, Huang–Rhys factors, light, barriers and cross-sections. Cross-sections follow Alkauskas, Yan and Van de Walle (Phys. Rev. B 90, 075202), on each method's anharmonic curves. All take HSE06's electron–phonon coupling with the bands within 26 meV of the edge, uncorrected for the cell's charge, and a point charge's Sommerfeld factor at HSE06's harmonic mean mass. That analysis is by our own code. There is no spin–orbit coupling, dispersion term, vibrational entropy or narrowing of the gap by vibrations.", "lab_check": {"result": "This kind missed most of the marks that were set before it was compared with measurements. Only its levels passed. The figures are HSE06's, mostly for Si, Ge and GaN, and no gate oxide or silicon nitride was checked.", "levels": "Passed in HSE06 and DD-r²SCAN, and missed in the other two. 55 of 57 were found, and missed by 0.13 eV on average (10% of the gap), and by up to 0.67. DD-r²SCAN's missed by 0.13, HISS's by 0.18 and r²SCAN's by 0.28. Differences within a host missed by 0.14 eV, which is 90% of their mean size, though those over 0.2 eV had the right sign in 93% of pairs. The only three in oxides (Ga₂O₃ and ZnO) were all about 0.4 eV too shallow (34 to 71% of their depth). HSE06's gaps of GaN and AlN are 8% too narrow, and the other hybrids' 5 to 16% too wide. Oxides' gaps may be further off.", "relaxation_energies": "Missed. 20 were too large by 0.17 eV on average (53% of the measured mean), as an offset and not a factor, and the other hybrids' were larger still. In GaN about 0.07 eV of that comes from how the measured ones are defined. Changes within a host were good to 28%, and those over 0.1 eV had the right sign in 96% of pairs. Ten phonon energies were 37% too low, largely as they leave out the ions beyond the cell.", "light": "Missed. All 16 energies were too low, by 0.45 eV on average (17%; DD-r²SCAN's missed by 12% and HISS's by 11%) and by up to 1.3 in ZnO, though changes over 0.2 eV within a host all had the right sign. Ten widths in GaN were within 11% on average, but their order was unreliable.", "cross_sections": "Missed badly. 30 of 44 got a value. The 16 that release under three times their relaxation energy were off by a median factor of 10, and by up to 10⁵. The other 14 were off by a median factor of about 6,000, and by up to 10¹⁰ or more, nearly all too low, as were all 7 at attractive centres.", "barriers": "Missed. The cross-sections' own had a value for only 11, which missed by 0.02 eV on average, or as much as their size. Of the 16 classical barriers on the curves, 8 were under 0.1 eV, and the rest were 0.12 to 2.3 eV. So a high barrier or a small cross-section here doesn't show that the real capture is slow."}, "known_error": "A random sample, of 69 levels of 25 defects, was repeated in HSE06 in a cell about twice as large, at one k-point. In gaps over 2 eV the levels moved by 0.3% of the gap on average, the relaxation energies by 1.5% of their mean and the barriers by 5% of theirs. In narrower gaps those were 1.3%, 7% and 27%, the last mostly in a few cases. Cross-sections typically moved under twofold, but at worst by over 10⁵ (in Ge). By the later, fuller set of those repeats, about one in nine distances between the minima, and one in seven Huang–Rhys factors, moved by 10% or more. Searching 26 crossings in all coordinates changed their barriers by about 20% of their mean, and lowered 5 by over 0.1 eV. In a small cell, VASP's HSE06 repeated 172 sums of the two relaxation energies to 0.3% of their mean in the wider gaps, and to 0.5% in the narrower. In one more it ended in another electronic state, and was 55% higher. A barrier that rests on an extended curve is rough. Searching 61 defects again, with three times the random moves, found a lower state at 7 of their 183 stable charges (4%).", "definitions": "Q is the mass-weighted distance along the straight line from the higher charge's minimum (x = 0) to the lower's (x = 1). A charge's relaxation energy is its energy at the other's structure above its own minimum. Its phonon energy is from the cell's curvature along Q about that minimum, and its Huang–Rhys factor counts the phonons in its relaxation. A barrier on the curves is the least classical energy at which the two states meet, with the carrier at its band's edge. Tunnelling or a crossing off the line can make a real activation energy far lower, and a repulsive centre's field adds to it. Marcus's is (released − λ)²/4λ, for the mean relaxation energy λ, where the two are within twofold. A capture is inverted if it releases more than the final charge's relaxation energy. Light's energies are vertical ones, between the level and that band's edge. They're given where they lie in the gap and both charges keep the carrier on the defect, and don't show that it glows. A width is at half height, for a Gaussian. It takes one vibration along the line for all those in the cell, and so is narrower than they would give wherever soft and stiff ones both take part. A cross-section is for direct capture by many phonons alone, into one final structure, and is the coefficient over √(3kT/m), with the density-of-states mass. It leaves out capture through excited or hydrogen-like states, other vibrations, Auger capture and light, so a real one can be far larger. The carrier is taken to be in its band, though many oxides trap holes by themselves. A host's atom between the sites, with an empty site beside it, has sometimes just swung aside by about 1 Å, with its bonds whole. A small v is a vacancy.", "notes_with_values_in_HSE06_unless_they_name_another_method": ["Some of these results are doubtful; see the notes after them."], "band_gap_eV": {"HSE06": 5.59, "DD-r²SCAN": 6.65, "HISS": 6.62, "r²SCAN": 4.91}, "level_above_valence_band_eV": {"HSE06": 0.14, "DD-r²SCAN": 0.68, "HISS": 0.61, "r²SCAN": -0.31}, "distance_between_the_minima_u½Å": {"HSE06": 1.25, "DD-r²SCAN": 1.27, "HISS": 1.28, "r²SCAN": 1.18}, "longest_move_of_an_atom_Å": {"HSE06": 0.12, "DD-r²SCAN": 0.13, "HISS": 0.13, "r²SCAN": 0.12}, "part_of_each_relaxation_energy_from_ions_beyond_the_cell_eV": 0.2, "states": [{"charge": 3, "net_spin_μB": 1, "structure_in_HSE06": "One C lies on a 4-fold site of N, with 4 Al at 1.89 to 2.08 Å. A 4-fold site of N is empty, 2.89 Å from the C. Of the host's other atoms, these have drawn together: Al–N from 3.08 to 2.19 Å.", "relaxation_is_a_rough_one_from_an_extended_curve_in": "r²SCAN", "relaxation_energy_eV": {"HSE06": 0.73, "DD-r²SCAN": 0.8, "HISS": 0.85, "r²SCAN": 0.64}, "phonon_energy_meV": {"HSE06": 53, "DD-r²SCAN": 55, "HISS": 56, "r²SCAN": 52}, "Huang_Rhys_factor": {"HSE06": 12.0, "DD-r²SCAN": 13.0, "HISS": 13.0, "r²SCAN": 10.0}}, {"charge": 2, "net_spin_μB": 0, "structure_in_HSE06": "One C lies on a 4-fold site of N, with 4 Al at 1.85 to 1.94 Å. A 4-fold site of N is empty, 3.01 Å from the C. Of the host's other atoms, these have drawn together: Al–N from 3.08 to 2.20 Å.", "relaxation_energy_eV": {"HSE06": 0.81, "DD-r²SCAN": 0.87, "HISS": 0.91, "r²SCAN": 0.74}, "phonon_energy_meV": {"HSE06": 59, "DD-r²SCAN": 61, "HISS": 62, "r²SCAN": 58}, "Huang_Rhys_factor": {"HSE06": 12.0, "DD-r²SCAN": 13.0, "HISS": 13.0, "r²SCAN": 11.0}}], "electron_capture": {"reaction": "C_N–v_N(+3) + e⁻ → C_N–v_N(+2)", "centre": "attractive", "energy_released_eV": {"HSE06": 5.45, "DD-r²SCAN": 5.97, "HISS": 6.01, "r²SCAN": 5.22}, "barrier_on_the_curves_eV": {"HSE06": "over 2.5", "DD-r²SCAN": "over 2.5", "HISS": "over 2.5", "r²SCAN": "over 2.5"}, "Marcus's_barrier_eV": {"HSE06": "over 2.5", "DD-r²SCAN": "over 2.5", "HISS": "over 2.5", "r²SCAN": "over 2.5"}, "emitted_light_eV": {"HSE06": 4.65, "DD-r²SCAN": 5.1, "HISS": 5.1, "r²SCAN": 4.48}, "its_width_at_0_K_eV": {"HSE06": 0.57, "DD-r²SCAN": 0.59, "HISS": 0.6, "r²SCAN": 0.55}, "doubts_on_the_cross_section": "In HSE06 the capture releases over three times its relaxation energy, where one vibration gives far too little, and other routes usually take over. The coupling along the line is very weak, as it is where symmetry forbids it, so other vibrations, or a band just past the edge, may carry the capture. An attractive centre often captures much faster through its hydrogen-like states.", "direct_multiphonon_cross_section_at_300_K_cm²": {"HSE06": "under 1e-24", "DD-r²SCAN": "under 1e-24", "HISS": "under 1e-24", "r²SCAN": "under 1e-24"}, "in_HSE06": {"coupling_eV_per_u½Å": 0.0022, "coupling_taken_at": "C_N–v_N(+2)", "Sommerfeld_factor_at_300_K": 33.0}}, "hole_capture": {"reaction": "C_N–v_N(+2) + h⁺ → C_N–v_N(+3)", "centre": "repulsive", "energy_released_eV": {"HSE06": 0.14, "DD-r²SCAN": 0.68, "HISS": 0.61, "r²SCAN": -0.31}, "barrier_on_the_curves_eV": {"DD-r²SCAN": 0.01, "HISS": 0.02}, "Marcus's_barrier_eV": {"HSE06": 0.13, "DD-r²SCAN": 0.01, "HISS": 0.02, "r²SCAN": 0.37}, "absorbed_light_that_frees_the_carrier_eV": {"HSE06": 0.95, "DD-r²SCAN": 1.55, "HISS": 1.52, "r²SCAN": 0.43}, "doubts_on_the_cross_section": "A point charge overstates the repulsion of so heavy or weakly screened a carrier.", "direct_multiphonon_cross_section_at_300_K_cm²": {"HSE06": 5e-24, "DD-r²SCAN": 3.7e-22, "HISS": 2.4e-22, "r²SCAN": "under 1e-24"}, "its_range_among_the_hybrids_in_decades": 1.9, "in_HSE06": {"coupling_eV_per_u½Å": 0.0049, "coupling_taken_at": "C_N–v_N(+3)", "Sommerfeld_factor_at_300_K": 4.3e-06, "coefficient_at_300_K_cm³_per_s": 4.7e-17, "cross_section_cm²": {"150 K": "under 1e-24", "450 K": 5.9e-23}, "its_activation_energy_near_300_K_eV": 0.17}}, "agreement_between_methods": {"the_level_lies": {"in the gap's lower half": "HSE06, DD-r²SCAN and HISS", "outside the gap": "r²SCAN"}, "the_lower_barrier_on_the_curves_is": {"the hole's": "HSE06, DD-r²SCAN, HISS and r²SCAN"}, "the_electron's_capture_is": {"inverted": "HSE06, DD-r²SCAN, HISS and r²SCAN"}, "the_hole's_capture_is": {"not inverted": "HSE06, DD-r²SCAN, HISS and r²SCAN"}, "range_of_λ_among_the_hybrids_as_percent_of_its_mean": 14}, "atoms_in_HSE06": {"orbital_that_takes_the_carrier": "By Löwdin's projections at x = 0.5 and one k-point, which can make like atoms differ, it has 55% on C1 (mostly p), 6% on N2 (mostly p), 6% on N1 (mostly p), 6% on Al4 (mostly p) and 5% on Al3 (mostly p), and 4% on the half of the atoms that is furthest from the defect.", "bonds_and_near_distances_that_change_most_Å_from_+3_to_+2": ["Al4–C1 2.076 → 1.943", "Al3–C1 2.069 → 1.943", "Al7–Al1 3.847 → 3.938", "N4–Al3 1.867 → 1.911", "N3–Al4 1.869 → 1.912", "Al2–C1 1.932 → 1.889", "N2–Al8 1.917 → 1.876", "Al1–Al6 3.797 → 3.763", "Al5–Al6 3.790 → 3.762"], "shortest_distances_between_a_vacancy's_neighbours_Å": ["Al–Al 3.77 → 3.75 (3.11 in the perfect crystal)", "Al–Al 3.79 → 3.76 (3.11 in the perfect crystal)", "Al–Al 3.80 → 3.76 (3.11 in the perfect crystal)", "Al–Al 3.85 → 3.94 (3.07 in the perfect crystal)", "Al–Al 4.01 → 4.01 (3.07 in the perfect crystal)", "Al–Al 4.02 → 4.01 (3.07 in the perfect crystal)"], "columns": "atom | place at x = 0, in Å from the defect's middle | move to x = 1, in Å | moments at x = 0 and 1, in μB | Bader charges likewise", "nearest_atoms": ["C1 | 0.72 -0.42 1.18 | 0.07 -0.04 0.10 | 0.52 0.00 | -2.43 -2.99", "Al1 | 1.16 -0.68 -0.63 | 0.00 0.01 0.12 | 0.03 0.00 | 2.37 2.34", "Al2 | -0.82 0.48 1.94 | 0.06 -0.04 -0.02 | 0.03 0.00 | 2.47 2.46", "Al3 | 0.87 -2.34 1.94 | -0.06 0.04 -0.04 | 0.07 0.00 | 2.45 2.46", "Al4 | 2.45 0.42 1.95 | -0.06 0.02 -0.04 | 0.07 0.00 | 2.45 2.46", "Al5 | -2.61 -0.68 -0.45 | 0.02 0.00 0.01 | 0.00 0.00 | 2.42 2.41", "Al6 | -0.72 2.61 -0.44 | 0.01 -0.02 0.00 | 0.00 0.00 | 2.42 2.42", "Al7 | -0.71 0.42 -3.81 | 0.00 0.00 0.00 | 0.00 0.00 | 2.46 2.46", "N1 | -0.70 -3.15 1.30 | -0.04 -0.06 0.00 | 0.06 0.00 | -2.44 -2.48", "N2 | 2.37 2.19 1.30 | 0.03 0.06 0.00 | 0.06 0.00 | -2.44 -2.48", "N3 | 3.95 -0.48 1.29 | 0.00 0.02 0.00 | 0.01 0.00 | -2.47 -2.48", "N4 | 2.40 -3.18 1.29 | -0.02 -0.01 0.01 | 0.01 0.00 | -2.48 -2.48", "Al8 | 3.94 3.10 1.90 | 0.01 0.01 0.00 | 0.01 0.00 | 2.48 2.48"]}, "curves_in_HSE06": {"columns": "x | Q in u½Å | the cell's energy in eV above its own minimum, of C_N–v_N(+3) | of C_N–v_N(+2). Brackets mark a point that the curve leaves out, as one charge's electrons are changing their state there or before it, and a dash one that wasn't obtained.", "points": ["-2.35 | -2.93 | 2.580 | 5.769", "-1.69 | -2.10 | 1.385 | 3.919", "-1.08 | -1.35 | 0.590 | 2.461", "-0.51 | -0.64 | 0.136 | 1.351", "0.00 | 0.00 | 0.000 | 0.609", "0.25 | 0.31 | 0.033 | 0.348", "0.50 | 0.62 | 0.132 | 0.157", "0.75 | 0.93 | 0.298 | 0.040", "1.00 | 1.25 | 0.530 | 0.000", "1.47 | 1.83 | (1.093) | 0.146", "1.95 | 2.43 | – | 0.608", "2.43 | 3.03 | – | 1.405", "2.94 | 3.66 | – | 2.603"]}, "host_crystal": {"primitive_cell_Å": ["3.1071 0.0000 0.0000", "-1.5536 2.6908 0.0000", "0.0000 0.0000 4.9789"], "supercell_matrix": [[-4, 0, 0], [1, -2, 2], [2, 5, 0]], "nearest_image_Å": 12.4, "means_over_directions_in_r²SCAN": {"optical_permittivity": 4.24, "static_permittivity": 8.23, "mean_longitudinal_optical_phonon_meV": 113}, "masses_of_one_band_and_valley_in_HSE06": {"electron": {"density_of_states": 0.3, "harmonic_mean": 0.3}, "hole": {"density_of_states": 1.6, "harmonic_mean": 0.64}}}, "notes_on_the_results": {"notes_with_values_in_HSE06_unless_they_name_another_method": ["In r²SCAN the level lies outside the gap, so one of the two charges would give up its carrier to a band."]}, "run_times": ["HSE06 relaxation and search for lower electronic states in our DFT code, 3 runs (159 atoms): 16 to 22 s each on one H100.", "HSE06 in our DFT code: both charges' relaxations, the points of both curves, and the searches for lower electronic states (159 atoms): 111 s on one H100.", "HSE06 relaxation of the perfect supercell, and band edges in the primitive cell, in our DFT code (160 atoms): 16 s on one H200.", "HSE06 electron–phonon couplings with the band edges in our DFT code (159 atoms): 88 s on one H100.", "DD-r²SCAN in our DFT code: both charges' relaxations, the points of both curves, and the searches for lower electronic states (159 atoms): 139 s on one H100.", "DD-r²SCAN relaxation of the perfect supercell, and band edges in the primitive cell, in our DFT code (160 atoms): 17 s on one H200.", "HISS in our DFT code: both charges' relaxations, the points of both curves, and the searches for lower electronic states (159 atoms): 164 s on one H100.", "HISS relaxation of the perfect supercell, and band edges in the primitive cell, in our DFT code (160 atoms): 34 s on one H200.", "r²SCAN in our DFT code: both charges' relaxations, the points of both curves, and the searches for lower electronic states (159 atoms): 460 s on 32 vCPUs (AMD EPYC 9755).", "r²SCAN relaxation of the perfect supercell, and band edges in the primitive cell, in our DFT code (160 atoms): 12 s on one H200."]}